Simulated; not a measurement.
{"formula": "C10H7Cu3I2N2S", "space_group": "C2/m", "property": "spin–orbit splittings at the band edges", "method": {"name": "r²SCAN with spin–orbit coupling", "program": "dft", "known_error": "In our tests on 11 semiconductors with no atom heavier than tellurium, r²SCAN's split-off energies were typically 5% under the measured ones (in Carrier and Wei, arXiv:cond-mat/0403409), while its gaps are usually too narrow, and its spin splittings have had only one test against measurement (Sakano et al., arXiv:1205.3005)."}, "notes": ["The bands, and so the gap, were made self-consistent with spin–orbit coupling, with no atom moved.", "The crystal has an inversion, which with time reversal keeps every level twofold, so no band's spins are split.", "Coordinates of k are in the reciprocal axes of the conventional cell.", "The remaining notes are on the crystal's structure and ground state.", "r²SCAN binds monovalent Cu in halides too weakly against divalent Cu and the metal, by 0.3 to 0.5 eV for each Cu atom in our tests against measurement. So it makes the real CuCl, CuBr and CuI unstable, and halides with less Cu too stable.", "r²SCAN+rVV10 puts Cu's and Ag's filled d levels too high, so such a compound's gap is typically 0.6 to 1.1 eV too narrow, and can close."], "structure": {"cell": {"a": 12.186, "b": 9.371, "c": 11.899, "beta": 106.03}, "sites": [["Cu", "4i", 0.044, 0, 0.9129], ["Cu", "8j", 0.1852, 0.1977, 0.9002], ["C", "4i", 0.2983, 0, 0.1282], ["C", "4i", 0.3387, 0, 0.366], ["C", "4i", 0.3579, 0, 0.4935], ["C", "4i", 0.3973, 0, 0.7376], ["C", "8j", 0.1122, 0.3719, 0.3232], ["C", "8j", 0.1315, 0.3716, 0.4437], ["C", "8j", 0.1691, 0.3747, 0.6989], ["N", "8j", 0.1887, 0.3736, 0.8152], ["H", "4i", 0.4132, 0, 0.8318], ["H", "8j", 0.1024, 0.2713, 0.2765], ["H", "8j", 0.1366, 0.2695, 0.4876], ["H", "8j", 0.1584, 0.2701, 0.6586], ["S", "4i", 0.2686, 0, 0.9773], ["I", "4g", 0, 0.2387, 0], ["I", "4i", 0.0434, 0, 0.6973]], "relaxed_in": "r²SCAN+rVV10", "starting_structure": "a measured one from the Crystallography Open Database"}, "values": {"r²SCAN_gap_without_the_coupling_eV": 1.52, "r²SCAN_gap_with_the_coupling_eV": 1.5, "valence_top_at": "zone-boundary point k = (0.5, 0.5, 0)", "conduction_bottom_at": "near k = (0, 0.17, 0)", "valence_spin_splitting_meV": 0, "valence_spin_splitting_coefficient_α_eV_Å": 0, "conduction_spin_splitting_meV": 0, "conduction_spin_splitting_coefficient_α_eV_Å": 0}, "ground_state": {"method": "r²SCAN+rVV10", "program": "dft", "energy_above_hull_meV_per_atom": 227, "magnetic_order": "none"}, "notes_on_the_results": {"notes": ["Without the coupling, neither edge is a threefold level that lies clear of the other bands, so no split-off energy is given."]}, "run_times": {"this_property": ["r²SCAN single point, 2 runs (50 atoms): 8 s (16 k-points) and 20 s (64 k-points) on 16 vCPUs (AMD EPYC).", "r²SCAN single point with band energies, 2 runs (50 atoms, 16 k-points): 27 s (bands at 50 k-points) and 30 s (bands at 51 k-points) on 16 vCPUs (AMD EPYC).", "r²SCAN+SOC single point with band energies (50 atoms, 16 k-points, with a search for the band edges over many further k-points): 40 s on 16 vCPUs (AMD EPYC).", "Together these used 33 vCPU-minutes."]}}